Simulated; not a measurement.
{"formula": "ZrP2Se6", "space_group": "R3", "property": "Seebeck coefficient against doping and temperature", "of": {"carriers": "holes"}, "method": {"name": "Boltzmann equation at a constant relaxation time, on HSE06's bands with spin–orbit coupling, as our own script fitted them to its levels and r²SCAN's", "program": "The DFT code and BoltzTraP2 26.3.1", "known_error": "In our only tests with gaps over 1 eV in r²SCAN, on three oxides and TiCoSb, whose gaps reach 2.2 eV, it fell short of all 14 measured coefficients, typically by a third."}, "notes": ["BoltzTraP2 interpolated the bands from 162 k-points that symmetry leaves distinct, and misses further points near the edges by about 1 meV.", "Each mass is that of one parabolic band with as many holes and the same conductivity or Seebeck coefficient.", "The values without an axis are for grains of all orientations side by side.", "While one sign of carrier conducts, the coefficient depends on how the relaxation time changes with energy, and not on its length. The second set of values has scattering in proportion to the density of states, which in doped crystals missed measurements by more, nearly always falling short, and sometimes had the wrong sign.", "The highest power factor is sought among the dopings of 10¹⁷ to 10²¹ per cm³ that give the coefficient the carriers' own sign, and leave the Fermi level within 0.5 eV of the gap.", "Doping only moves the Fermi level in the static crystal's bands, which is crude at 10²¹ per cm³. Phonon drag and polarons are left out, and whether the crystal can be so doped or so heated isn't calculated.", "The remaining notes are on the crystal's structure and ground state.", "The gap in r²SCAN+rVV10 is typically 20 to 30% too narrow, by our tests."], "structure": {"cell": {"a": 6.484, "c": 20.136}, "sites": [["Zr", "3a", 0, 0, 0], ["P", "3a", 0, 0, 0.2771], ["P", "3a", 0, 0, 0.387], ["Se", "9b", 0.0028, 0.3598, 0.752], ["Se", "9b", 0.0066, 0.6397, 0.5794]], "relaxed_in": "r²SCAN+rVV10", "starting_structure": "a calculated one from the Alexandria database"}, "values": {"net_doping_per_cm3": [1e+18, 1e+19, 1e+20, 1e+21], "seebeck_coefficient_microvolt_per_K": {"300 K": [646, 448, 255, 91], "600 K": [722, 524, 326, 133], "900 K": [756, 558, 360, 162]}, "seebeck_coefficient_with_scattering_by_density_of_states_microvolt_per_K": {"300 K": [581, 384, 193, 52], "600 K": [674, 476, 280, 101], "900 K": [721, 523, 326, 135]}, "seebeck_coefficient_by_axis_microvolt_per_K": {"a": {"300 K": [644, 447, 254, 88], "600 K": [720, 522, 324, 131], "900 K": [755, 556, 358, 161]}, "c": {"300 K": [653, 456, 266, 111], "600 K": [737, 538, 341, 145], "900 K": [766, 568, 369, 170]}}, "conductivity_over_relaxation_time_1e18_per_ohm_m_s": {"300 K": [0.017, 0.17, 1.7, 14], "600 K": [0.013, 0.13, 1.3, 11], "900 K": [0.01, 0.1, 1.0, 8.8]}, "conductivity_over_relaxation_time_by_axis_1e18_per_ohm_m_s": {"a": {"300 K": [0.023, 0.23, 2.2, 18], "600 K": [0.017, 0.17, 1.7, 14], "900 K": [0.013, 0.13, 1.3, 11]}, "c": {"300 K": [0.0058, 0.058, 0.56, 5.3], "600 K": [0.0049, 0.049, 0.48, 4.4], "900 K": [0.004, 0.04, 0.4, 3.6]}}, "fermi_level_below_the_valence_band_top_eV": {"300 K": [-0.13, -0.07, -0.01, 0.09], "600 K": [-0.32, -0.2, -0.08, 0.06], "900 K": [-0.54, -0.36, -0.18, 0.02]}, "conductivity_mass_in_electron_masses": {"300 K": [1.6, 1.6, 1.7, 2.0], "600 K": [2.1, 2.1, 2.2, 2.6], "900 K": [2.8, 2.8, 2.8, 3.2]}, "seebeck_mass_in_electron_masses": {"300 K": [3.2, 3.3, 3.3, 3.2], "600 K": [2.9, 2.9, 2.9, 2.6], "900 K": [2.5, 2.5, 2.5, 2.3]}, "highest_power_factor_over_relaxation_time_1e10_W_per_m_K2_s": {"300 K": 14, "600 K": 22, "900 K": 24}, "doping_at_that_power_factor_per_cm3": {"300 K": 4e+20, "600 K": 5e+20, "900 K": 7e+20}, "seebeck_coefficient_at_that_power_factor_microvolt_per_K": {"300 K": 152, "600 K": 184, "900 K": 192}, "gap_of_these_bands_eV": 2.21}, "ground_state": {"method": "r²SCAN+rVV10", "program": "dft", "energy_above_hull_meV_per_atom": 0, "magnetic_order": "none"}, "notes_on_the_results": {"notes": ["The bands are r²SCAN's, corrected by a fit to HSE06's own levels at 34 k-points. Near the edges the fit misses a point that is left out of it by about 2 meV, on average.", "The bands have a gap of 2.21 eV, against a gap of 1.74 eV in r²SCAN with spin–orbit coupling.", "Within 0.3 eV of their top, the valence bands have maxima at a point near k = (0.61, −0.31, 1) (6 valleys, in one spin–orbit branch), at a point near k = (0.6, −0.29, 0.85) (2 valleys, in one spin–orbit branch, 0.05 eV lower), at Γ (one valley, 0.22 eV lower) and at the zone-boundary point k = (0, 0, 1.5) (one valley, 0.29 eV lower). Here k is in the reciprocal axes of the conventional cell. Valleys with a barrier of under 15 meV between them count as one. Where the coupling parts the spins, a valley that is named for a point may lie beside it."]}, "run_times": {"this_property": ["r²SCAN single point, 2 runs (9 atoms): 6 s (50 k-points) and 17 s (196 k-points) on 4 vCPUs (AMD EPYC).", "r²SCAN single point with band energies, 3 runs (9 atoms, 50 k-points): from 10 s (bands at 30 k-points) to 17 s (bands at 65 k-points) on 4 vCPUs (AMD EPYC), summing to 41 s.", "r²SCAN+SOC single point with band energies, 5 runs (9 atoms, 50 k-points): from 8 s (bands at 3 k-points) to 41 s (bands at 80 k-points) on 16 vCPUs (AMD EPYC), summing to 1.8 min.", "Gaussian-process model of a hybrid's correction to the bands, 3 runs: 2 s each on 4 vCPUs (AMD EPYC), summing to 6 s.", "HSE06+SOC single point with band energies, 2 runs (9 atoms, 16 k-points, light settings): 4.2 min (bands at 12 k-points) and 4.7 min (bands at 18 k-points) on 16 vCPUs (AMD EPYC).", "BoltzTraP2, band interpolation and Boltzmann transport (9 atoms, 18 bands, 162 irreducible k-points): 6 s on 4 vCPUs (AMD EPYC).", "BoltzTraP2, band interpolation and search for valleys (9 atoms, 18 bands, 162 irreducible k-points): 3 s on 4 vCPUs (AMD EPYC).", "Together these used 3.0 vCPU-hours."]}}